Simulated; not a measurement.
{"defect": "interstitial O", "place": "3.4 Å into the amorphous HfO₂ from interface 2, amorphous In₂O₃ over amorphous HfO₂", "stack": "amorphous HfO₂ on amorphous In₂O₃", "series": ["interstitial O in a stack of amorphous HfO₂ on amorphous In₂O₃, by its depth at interface 2, amorphous In₂O₃ over amorphous HfO₂"], "model": "The clean cell has 250 atoms and is 11.0 × 11.0 Å in the plane. It repeats 14 Å of amorphous In₂O₃ and 12 Å of amorphous HfO₂, with no vacuum. The periodic stack has 14 Å of amorphous In₂O₃ and 12 Å of amorphous HfO₂, with two abrupt interfaces and no hydrogen. Both glasses were melted and quenched together, with walls to keep their cations from mixing, on the learned potential NEP89, and then annealed on the learned potential PET-MAD, while a restraint kept the layers from polarising along the normal. This one was chosen from 8 that r²SCAN relaxed, by their energies, gaps, built-in fields and odd coordinations. r²SCAN aged it by keeping whichever of 420 local disturbances lowered it without ordering the glass further, and relaxed its atoms and its period at a fixed area. It is one model of many possible local structures.", "method": "Plane-wave PAW DFT in our DFT code, with waves that fade out about a cutoff of 510 eV and end at 561, the one k-point (¼, ¼, ¼) and 0.01 eV of Gaussian smearing. The meta-GGA r²SCAN and the screened hybrid HSE06 each relaxed all the atoms, at a fixed lattice. The learned potential PET-MAD, which knows no charge, relaxed 76 starts near this site and proposed 32 forms. Rough neutral single points, and then the relaxed states' orbitals, suggested which charges could be stable with the Fermi level between about -0.2 and 3.6 eV on HSE06's scale below. No charge past ±4 was tried, nor past ±2 in a cell that differs from the clean one only by an O atom or an added H. r²SCAN relaxed the likeliest forms, and some that were built by rule, with the charge 0, −1 or −2. In each charge that it held, it also relaxed any new form among the lowest two that another learned potential found from those forms and 32 or more distortions. That search had two rounds, whose starts and forms are counted together, repeats included. The second had more and other distortions, and handed up to twice as many forms to r²SCAN. HSE06 relaxed the lowest of them and further starts, with the charge 0, −1 or −2. Each charge's lowest state was then solved again, in every functional, with a free spin and a search for lower electronic states. A charge counts only if it stays at the defect. Its periodic images are removed by this study's own solution of Komsa and Pasquarello's model, with a Gaussian charge and a fitted dipole between layers of calculated permittivity, lined up at the far atoms. As a check, HSE06 relaxed each state again in a cell of twice the area, without that search. A layer's band edges are calculated apart, in the same functional on a k-mesh, and lined up by the potential at its inner atoms. They are the bulk material's, and lack a thin layer's confinement, though a monolayer's are those of the lone sheet. A crystal's have r²SCAN's shift from spin–orbit coupling, which nothing else has, and a glass's lie in the tails of its bands. No energy has vibrations or temperature.", "known_errors": "Against 10 measured levels of dangling bonds at Si and SiC under SiO₂, HSE06 was 0.58 eV off on average (28% of the gap). That failed our check, as it did no better between like cases than predicting no change. On Si its +1/0 levels were on average 0.31 eV too low (28%), and its 0/−1 levels 0.13 eV too high (12%). On SiC those of a C adatom over a second-layer C, which may not be the measured centre, were 2.01 eV too high (62%). Against 46 measured levels of main-group defects in bulk crystals, placed in the middle of such stacks' channels, HSE06 gave a value for 43, and was 0.13 eV off on average (7% of the gap). That missed our marks, but beat predicting no change between like cases. Against 24 measured levels of transition metals placed likewise, HSE06 was 0.18 eV off on average (13% of the gap). That passed our check. Against 9 measured levels in insulators, which are less surely assigned, HSE06 gave a value for 7, and was 0.54 eV off on average (8% of the insulator's calculated gap), mostly too low. That missed our marks, but beat predicting no change between like cases. Against 36 measured valence offsets at insulators, HSE06 was 0.73 eV off on average (36% of their size), mostly too low. That missed our marks, but beat predicting no change between like cases. HSE06's isotropic hyperfine couplings were a median of 22% from 9 measured ones. That missed our marks, but beat predicting no change between like cases. A 4×4 k-mesh moved r²SCAN's formation energies of seven defects by up to 0.03 eV (about 1%) in a stack on Si that is 12 Å wide, and a Si vacancy's by 0.18 eV (about 5%) in one of 11 Å. The search for forms had one round unless the method says two, and it can miss a lower one, above all in a glass. After one round, a harder search put some charge over 0.1 eV lower in r²SCAN in 18 of 70 random defects, by 0.55 eV on average (19% of those formation energies) and up to 1.3. After two, a third round did so in 8 of 50 others, by 0.47 eV on average (23% of those formation energies) and up to 1.0. A state with fewer than two unpaired electrons had our DFT code's light search for lower electronic states, and its standard one lowered none of 180 such states. In 139 defects, VASP's r²SCAN levels on the same structures differed by 0.02 eV on average (0.8% of the first layer's HSE06 gap).", "notes": ["The defect may have further levels in its own layer's wider gap, since a charge whose orbital lies in the bands of amorphous In₂O₃ can't be kept on it here.", "In charge −2 it lies 5.0 Å into the amorphous HfO₂ from interface 2, amorphous In₂O₃ over amorphous HfO₂.", "At a level outside the gap of amorphous In₂O₃, one of the two charges would in time give its carrier to those bands. It stays at the defect here, since this thin cell's gap is wider or its own atoms hold it."], "conventions": "Edges, levels and orbitals count from each functional's own valence edge of amorphous In₂O₃, where that layer comes nearest to the defect. A formation energy has the Fermi level there, and exchanges atoms with O₂ molecules. Atoms keep their numbers in the clean stack. The near atoms' places count from the defect's centre, with z across the layers. Each is at its periodic image nearest that, so a bond may cross the cell's edge. An IAO charge is an atom's charge in our DFT code's intrinsic atomic orbitals. A distortion includes any shift of whole layers against each other, which so small a cell can exaggerate.", "band_edges_eV": {"HSE06": {"amorphous In₂O₃": {"valence": 0.0, "conduction": 2.04}, "amorphous HfO₂": {"valence": -0.02, "conduction": 5.53}}, "HISS": {"amorphous In₂O₃": {"valence": 0.0, "conduction": 2.96}, "amorphous HfO₂": {"valence": -0.05, "conduction": 6.31}}, "TASK": {"amorphous In₂O₃": {"valence": 0.0, "conduction": 2.02}, "amorphous HfO₂": {"valence": -0.01, "conduction": 5.3}}, "r²SCAN": {"amorphous In₂O₃": {"valence": 0.0, "conduction": 1.12}, "amorphous HfO₂": {"valence": 0.01, "conduction": 4.46}}}, "lowest held charges as the Fermi level rises through the gap of amorphous In₂O₃": {"HSE06": ["0"], "HISS": ["0", "−2"], "TASK": ["0", "−2"], "r²SCAN": ["0"]}, "charge_transition_levels": [{"charges": "0/−1", "eV": {"HSE06": 2.63, "HISS": 3.18, "TASK": 1.81, "r²SCAN": 1.72}, "against amorphous In₂O₃": {"over the conduction edge": ["HSE06", "HISS", "r²SCAN"], "in the gap": ["TASK"]}, "in_HSE06": {"both_charges_can_be_the_lowest": false, "mass_weighted_distortion_angstrom_root_u": 6.1, "note": "The two charges differ in their bonds, so the distortion and any relaxation energy include that rebonding, which may have a barrier.", "from the edges of amorphous In₂O₃, eV": {"over_valence": 2.63, "under_conduction": -0.6}, "from the edges of amorphous HfO₂, eV": {"over_valence": 2.66, "under_conduction": 2.9}, "eV in a cell of twice the area": 2.64}}, {"charges": "0/−2", "eV": {"HSE06": 2.3, "HISS": 2.81, "TASK": 1.52, "r²SCAN": 1.51}, "against amorphous In₂O₃": {"over the conduction edge": ["HSE06", "r²SCAN"], "in the gap": ["HISS", "TASK"]}, "in_HSE06": {"both_charges_can_be_the_lowest": true, "mass_weighted_distortion_angstrom_root_u": 13.1, "note": "The two charges differ in their bonds, so the distortion and any relaxation energy include that rebonding, which may have a barrier.", "from the edges of amorphous In₂O₃, eV": {"over_valence": 2.3, "under_conduction": -0.26}, "from the edges of amorphous HfO₂, eV": {"over_valence": 2.32, "under_conduction": 3.23}, "eV in a cell of twice the area": 2.3}}, {"charges": "−1/−2", "eV": {"HSE06": 1.96, "HISS": 2.44, "TASK": 1.22, "r²SCAN": 1.3}, "against amorphous In₂O₃": {"in the gap": ["HSE06", "HISS", "TASK"], "over the conduction edge": ["r²SCAN"]}, "in_HSE06": {"both_charges_can_be_the_lowest": false, "mass_weighted_distortion_angstrom_root_u": 10.9, "note": "The two charges differ in their bonds, so the distortion and any relaxation energy include that rebonding, which may have a barrier.", "from the edges of amorphous In₂O₃, eV": {"over_valence": 1.96, "under_conduction": 0.08}, "from the edges of amorphous HfO₂, eV": {"over_valence": 1.98, "under_conduction": 3.57}, "at the fixed atoms of charge −2": {"vertical_level_eV": 0.64, "relaxation_energy_eV": 1.33}, "eV in a cell of twice the area": 1.96}}], "U = E(q+1) + E(q−1) − 2E(q), in eV, by q": {"−1": {"HSE06": -0.67, "HISS": -0.74, "TASK": -0.59, "r²SCAN": -0.41}}, "charge_states": [{"charge": "0", "formation_energy_eV": {"HSE06": 1.17, "HISS": 1.06, "r²SCAN": 1.03}, "in_HSE06": {"net_spin_moment_mu_B": 0, "atoms": [{"atom": "O251", "bonds_angstrom": {"O118": 1.447, "Hf135": 2.105, "Hf136": 2.213, "Hf165": 2.303}, "bond_angles_degrees": [69.8, 76.6, 102.3, 108.5, 133.1, 145.8], "iao_charge": -0.38}, {"atom": "In13", "bonds_angstrom": {"O60": 2.053, "O185": 2.06, "O84": 2.076, "O56": 2.111, "O174": 2.206}, "iao_charge": 1.18, "iao_charge_in_the_clean_stack": 1.19}, {"atom": "O90", "bonds_angstrom": {"In38": 2.096, "In1": 2.132, "Hf146": 2.221}, "bond_angles_degrees": [104.5, 106.6, 107.2], "iao_charge": -0.83, "iao_charge_in_the_clean_stack": -0.81}, {"atom": "Hf169", "bonds_angstrom": {"O186": 1.978, "O212": 2.013, "O129": 2.06, "O93": 2.175, "O98": 2.305, "O124": 2.365}, "iao_charge": 1.55, "iao_charge_in_the_clean_stack": 1.53}, {"atom": "O183", "bonds_angstrom": {"Hf141": 2.069, "Hf166": 2.095, "Hf134": 2.17}, "bond_angles_degrees": [90.1, 106.7, 138.7], "iao_charge": -0.78, "iao_charge_in_the_clean_stack": -0.79}], "new_bonds_angstrom": {"In13–O174": 2.21, "O118–O251": 1.45, "Hf135–O251": 2.11, "Hf136–O251": 2.21, "Hf165–O251": 2.3}, "broken_bonds_angstrom": {"In13–O90": 2.93, "Hf169–O183": 2.86}, "largest_move_of_a_host_atom_angstrom": {"within 5 Å": 0.37, "beyond": 0.55}, "included_correction_for_periodic_images_eV": 0.0, "near_atoms_angstrom": {"O251": [0.0, 0.0, 0.0], "O118": [0.21, 0.51, 1.34], "Hf135": [1.93, 0.84, -0.09], "Hf136": [-1.45, 1.61, 0.44], "Hf165": [0.32, -2.06, -0.97], "O238": [1.55, -0.6, -1.7], "O247": [-2.47, -0.02, -0.42], "O205": [0.61, -2.18, 1.11], "O198": [0.55, 2.33, -0.82], "O212": [-1.05, -1.21, -2.43], "O108": [-1.57, -2.66, -0.11], "O72": [-2.25, 0.9, 2.19], "O221": [2.55, 0.12, 2.06], "O200": [-1.99, 2.28, -1.5], "Hf154": [1.27, -1.22, 2.88], "Hf140": [-2.64, 0.37, -2.39], "O199": [2.48, 2.52, 1.02], "O124": [-0.13, -3.68, -2.21], "Hf169": [-1.45, -2.58, -3.84], "O98": [-3.06, -0.93, -3.96], "O186": [-2.54, -3.95, -2.92], "O93": [0.19, -3.74, -4.68], "O129": [-1.62, -2.1, -5.84], "Hf134": [-5.01, -1.55, -3.7], "O183": [-4.0, -2.87, -5.1], "Hf166": [-3.5, -1.22, -6.29], "O56": [-0.05, 0.34, -7.67], "Hf146": [-0.41, 2.43, -8.27], "O174": [-2.76, -1.9, -8.12], "Hf141": [-4.47, -4.41, -6.39], "O60": [-2.3, 1.35, -8.79], "In13": [-1.39, -0.47, -9.09], "O185": [-0.39, -2.22, -9.5], "O90": [0.55, 1.5, -10.04], "In38": [2.6, 1.89, -9.89], "O84": [-2.6, -0.98, -10.7], "In1": [-0.18, 2.63, -11.7]}}, "change of HSE06's formation energy in a cell of twice the area, eV": -0.02, "higher_forms_without_the_electronic_search": {"HSE06": [{"eV_higher": 0.2, "net_spin_moment_mu_B": 0, "new_bonds_angstrom": {"Hf138–O215": 2.73, "Hf157–O251": 2.16, "Hf162–O172": 2.19, "Hf162–O219": 2.12, "Hf162–O251": 2.24, "O187–O251": 1.43}, "broken_bonds_angstrom": {"O105–Hf162": 3.62, "Hf162–O187": 3.17}}], "r²SCAN": [{"eV_higher": 0.17, "net_spin_moment_mu_B": 0, "new_bonds_angstrom": {"In2–O216": 2.44, "O105–Hf151": 2.79, "Hf138–O215": 2.5, "Hf157–O251": 2.17, "Hf162–O172": 2.19, "Hf162–O219": 2.12, "Hf162–O251": 2.23, "O187–O251": 1.46}, "broken_bonds_angstrom": {"In33–O184": 2.92, "O105–Hf162": 3.73, "Hf162–O187": 3.18}}, {"eV_higher": 0.2, "net_spin_moment_mu_B": 0, "new_bonds_angstrom": {"Hf136–O251": 2.2, "Hf140–O251": 2.21, "Hf165–O251": 2.4, "O247–O251": 1.48}}, {"eV_higher": 0.26, "net_spin_moment_mu_B": 0, "new_bonds_angstrom": {"O105–Hf151": 2.65, "O119–Hf164": 2.33, "Hf135–O251": 2.72, "Hf138–O227": 2.54, "Hf148–O251": 2.59, "Hf162–O172": 2.32, "Hf162–O219": 2.08, "Hf162–O251": 2.18, "O187–O251": 1.47}, "broken_bonds_angstrom": {"O81–Hf148": 2.99, "O105–Hf162": 3.89, "Hf135–O187": 2.99, "Hf162–O187": 3.17, "Hf168–O244": 3.19}}, {"eV_higher": 0.3, "net_spin_moment_mu_B": 0, "new_bonds_angstrom": {"Hf135–O251": 2.13, "Hf165–O251": 2.09, "O238–O251": 1.47}, "broken_bonds_angstrom": {"O129–Hf147": 2.86, "Hf135–O238": 3.11}}, {"eV_higher": 0.37, "net_spin_moment_mu_B": 0, "new_bonds_angstrom": {"Hf135–O251": 2.18, "Hf162–O219": 2.48, "Hf162–O251": 2.08, "O187–O251": 1.46}, "broken_bonds_angstrom": {"Hf135–O187": 3.17}}, {"eV_higher": 0.68, "net_spin_moment_mu_B": 0, "new_bonds_angstrom": {"O119–Hf164": 2.08, "Hf132–O251": 2.65, "Hf135–O251": 2.11, "Hf149–O219": 2.37, "Hf162–O251": 2.12, "O198–O251": 1.48}, "broken_bonds_angstrom": {"O119–Hf132": 3.04, "Hf135–O187": 3.52, "Hf136–O198": 2.88}}, {"eV_higher": 0.72, "net_spin_moment_mu_B": 0, "new_bonds_angstrom": {"Hf132–O251": 2.09, "Hf133–O251": 2.08, "O171–O251": 1.45}}, {"eV_higher": 0.99, "net_spin_moment_mu_B": 0, "new_bonds_angstrom": {"Hf133–O251": 2.14, "Hf136–O251": 2.26, "Hf140–O251": 2.12, "O200–O251": 1.51}, "broken_bonds_angstrom": {"Hf136–O198": 3.05}}, {"eV_higher": 1.07, "net_spin_moment_mu_B": 0, "new_bonds_angstrom": {"Hf133–O251": 2.21, "Hf135–O251": 2.28, "Hf136–O251": 2.23, "O198–O251": 1.48}, "broken_bonds_angstrom": {"Hf136–O198": 2.95}}, {"eV_higher": 1.38, "net_spin_moment_mu_B": 2, "new_bonds_angstrom": {"Hf133–O251": 2.27, "Hf136–O251": 2.41, "Hf140–O251": 2.39}}]}}, {"charge": "−1", "formation_energy_eV": {"HSE06": 3.8, "HISS": 4.23, "r²SCAN": 2.75}, "in_HSE06": {"net_spin_moment_mu_B": 1, "atoms": [{"atom": "O251", "bonds_angstrom": {"Hf135": 2.098, "Hf136": 2.11, "Hf165": 2.132}, "bond_angles_degrees": [102.8, 104.7, 151.7], "iao_charge": -0.59}, {"atom": "O118", "bonds_angstrom": {"Hf136": 2.134, "Hf135": 2.161, "Hf154": 2.398}, "bond_angles_degrees": [100.0, 101.1, 146.4], "iao_charge": -0.56, "iao_charge_in_the_clean_stack": -0.76}, {"atom": "In13", "bonds_angstrom": {"O60": 2.054, "O185": 2.062, "O84": 2.077, "O56": 2.102, "O174": 2.209}, "iao_charge": 1.18, "iao_charge_in_the_clean_stack": 1.19}, {"atom": "O90", "bonds_angstrom": {"In38": 2.096, "In1": 2.127, "Hf146": 2.226}, "bond_angles_degrees": [104.7, 105.7, 107.1], "iao_charge": -0.83, "iao_charge_in_the_clean_stack": -0.81}], "new_bonds_angstrom": {"In13–O174": 2.21, "Hf135–O251": 2.1, "Hf136–O251": 2.11, "Hf165–O251": 2.13}, "broken_bonds_angstrom": {"In13–O90": 2.92}, "largest_move_of_a_host_atom_angstrom": {"within 5 Å": 0.6, "beyond": 0.54}, "hirshfeld_spins": {"O118": 0.55, "O251": 0.38}, "hyperfine_couplings_MHz": [{"atom": "O118", "isotope": "O-17", "isotropic": -55.0, "principal_values": [-248.8, 41.3, 42.5]}, {"atom": "O251", "isotope": "O-17", "isotropic": -73.8, "principal_values": [-213.5, -4.0, -3.8]}, {"atom": "O176", "isotope": "O-17", "isotropic": -10.4, "principal_values": [-18.9, -6.2, -6.1]}, {"atom": "O212", "isotope": "O-17", "isotropic": -6.0, "principal_values": [-10.0, -4.0, -4.0]}], "localised_orbitals": [{"eV": 0.31, "spin": "up", "filling": 1.0, "share_on_the_near_atoms": 0.6, "largest_shares": {"O251": 0.25, "O118": 0.21, "O238": 0.08, "O176": 0.08}}, {"eV": 3.89, "spin": "down", "filling": 0.0, "share_on_the_near_atoms": 0.86, "largest_shares": {"O118": 0.45, "O251": 0.31}}], "included_correction_for_periodic_images_eV": 0.03, "near_atoms_angstrom": {"O251": [-0.08, -0.04, -0.31], "O118": [0.34, 0.66, 1.52], "Hf135": [1.83, 0.79, -0.05], "Hf136": [-1.35, 1.44, 0.49], "Hf165": [0.28, -2.02, -1.01], "O205": [0.58, -2.16, 1.09], "O238": [1.65, -0.66, -1.75], "O247": [-2.53, -0.06, -0.39], "O198": [0.66, 2.34, -0.87], "O212": [-1.08, -1.25, -2.51], "O108": [-1.59, -2.69, -0.13], "O72": [-2.25, 0.81, 2.22], "O200": [-1.92, 2.2, -1.46], "Hf154": [1.22, -1.14, 2.83], "O221": [2.62, 0.14, 2.13], "Hf140": [-2.63, 0.36, -2.37], "O199": [2.48, 2.51, 1.02], "O56": [-0.04, 0.34, -7.69], "Hf146": [-0.41, 2.43, -8.26], "O174": [-2.76, -1.9, -8.12], "O60": [-2.29, 1.36, -8.8], "In13": [-1.38, -0.46, -9.09], "O185": [-0.39, -2.22, -9.51], "O90": [0.55, 1.51, -10.05], "In38": [2.59, 1.92, -9.88], "O84": [-2.59, -0.98, -10.7], "In1": [-0.18, 2.64, -11.69]}}, "change of HSE06's formation energy in a cell of twice the area, eV": -0.02, "higher_forms_without_the_electronic_search": {"HSE06": [{"eV_higher": 0.08, "net_spin_moment_mu_B": 1, "new_bonds_angstrom": {"In13–O174": 2.21, "Hf133–O251": 2.14, "Hf136–O251": 2.25, "Hf140–O251": 2.08}, "broken_bonds_angstrom": {"In13–O90": 2.94}}], "r²SCAN": [{"eV_higher": 0.05, "net_spin_moment_mu_B": 1, "new_bonds_angstrom": {"Hf136–O251": 2.16, "Hf140–O251": 2.19, "Hf165–O251": 2.27}}, {"eV_higher": 0.48, "net_spin_moment_mu_B": 1, "new_bonds_angstrom": {"In13–O174": 2.28, "Hf133–O251": 2.04, "Hf140–O251": 2.05}, "broken_bonds_angstrom": {"In13–O90": 2.72}}, {"eV_higher": 0.61, "net_spin_moment_mu_B": 1, "new_bonds_angstrom": {"Hf132–O251": 2.12, "Hf135–O251": 2.41, "Hf162–O219": 2.43, "Hf165–O251": 2.17}, "broken_bonds_angstrom": {"Hf157–O181": 3.43}}]}}, {"charge": "−2", "formation_energy_eV": {"HSE06": 5.76, "HISS": 6.67, "r²SCAN": 4.05}, "in_HSE06": {"net_spin_moment_mu_B": 0, "atoms": [{"atom": "O251", "bonds_angstrom": {"Hf140": 2.038, "Hf133": 2.074, "Hf136": 2.154}, "bond_angles_degrees": [96.8, 97.4, 98.9], "iao_charge": -0.74}, {"atom": "In13", "bonds_angstrom": {"O60": 2.052, "O185": 2.068, "O84": 2.08, "O56": 2.091, "O174": 2.2}, "iao_charge": 1.18, "iao_charge_in_the_clean_stack": 1.19}, {"atom": "O90", "bonds_angstrom": {"In38": 2.092, "In1": 2.116, "Hf146": 2.23}, "bond_angles_degrees": [104.9, 105.3, 108.2], "iao_charge": -0.84, "iao_charge_in_the_clean_stack": -0.81}], "new_bonds_angstrom": {"In13–O174": 2.2, "Hf133–O251": 2.07, "Hf136–O251": 2.15, "Hf140–O251": 2.04}, "broken_bonds_angstrom": {"In13–O90": 2.95}, "largest_move_of_a_host_atom_angstrom": {"within 5 Å": 0.37, "beyond": 0.57}, "localised_orbitals": [{"eV": 0.51, "spin": "both", "filling": 1.0, "share_on_the_near_atoms": 0.77, "largest_shares": {"O251": 0.32, "O198": 0.14, "O247": 0.09, "O123": 0.06}}, {"eV": 0.94, "spin": "both", "filling": 1.0, "share_on_the_near_atoms": 0.87, "largest_shares": {"O251": 0.45, "O200": 0.19, "O238": 0.1}}], "included_correction_for_periodic_images_eV": 0.16, "near_atoms_angstrom": {"O118": [0.3, 0.36, 1.02], "O251": [-0.62, 0.77, -1.59], "Hf136": [-1.31, 1.49, 0.32], "Hf135": [1.93, 0.86, 0.0], "O238": [1.54, -0.62, -1.58], "Hf165": [0.26, -2.13, -1.08], "O205": [0.56, -2.2, 1.03], "O247": [-2.5, -0.08, -0.34], "O198": [0.75, 2.44, -0.73], "O108": [-1.58, -2.71, -0.14], "Hf154": [1.18, -1.1, 2.71], "O212": [-1.11, -1.47, -2.58], "O72": [-2.17, 0.87, 2.18], "O221": [2.59, 0.2, 2.1], "Hf140": [-2.46, 0.36, -2.37], "O200": [-2.16, 2.52, -1.45], "Hf133": [-0.33, 2.59, -2.54], "O199": [2.55, 2.54, 1.09], "O56": [-0.06, 0.32, -7.69], "Hf146": [-0.41, 2.42, -8.26], "O174": [-2.84, -1.9, -8.18], "In13": [-1.42, -0.47, -9.07], "O60": [-2.31, 1.36, -8.8], "O185": [-0.41, -2.23, -9.49], "O90": [0.54, 1.51, -10.05], "In38": [2.58, 1.9, -9.85], "O84": [-2.58, -0.97, -10.72], "In1": [-0.19, 2.64, -11.69]}}, "change of HSE06's formation energy in a cell of twice the area, eV": -0.02, "higher_forms_without_the_electronic_search": {"r²SCAN": [{"eV_higher": 0.18, "net_spin_moment_mu_B": 0, "new_bonds_angstrom": {"Hf133–O251": 2.08, "Hf135–O251": 2.23, "Hf136–O251": 2.09, "Hf140–O251": 2.59, "Hf162–O198": 2.25}, "broken_bonds_angstrom": {"Hf136–O198": 3.47}}, {"eV_higher": 0.32, "net_spin_moment_mu_B": 0, "new_bonds_angstrom": {"Hf135–O251": 2.13, "Hf136–O251": 2.09, "Hf165–O251": 2.08}, "broken_bonds_angstrom": {"In33–O184": 2.82}}, {"eV_higher": 0.71, "net_spin_moment_mu_B": 0, "new_bonds_angstrom": {"In13–O174": 2.21, "In16–O184": 2.43, "Hf132–O251": 2.12, "Hf133–O251": 2.05, "Hf135–O251": 2.19, "Hf138–O227": 2.47, "Hf162–O219": 2.37, "Hf169–O218": 2.78}, "broken_bonds_angstrom": {"In13–O90": 2.87, "O129–Hf131": 3.17, "Hf157–O181": 3.29, "Hf169–O183": 3.07}}]}}], "to_add_to_HSE06's_formation_energies_eV": {"with O from amorphous HfO₂ that is in equilibrium with the element Hf": 5.2}, "agreement_of_the_functionals": {"formation_energies_of_one_sign": "3 of 3"}, "run_times": ["r²SCAN relaxation in our DFT code, 11 runs (250 to 251 atoms): 114 to 1,599 s each on 16 vCPUs (AMD EPYC, Intel Xeon).", "search of the defect's forms with the learned potential PET-MAD, 2 runs (251 atoms): 350 to 440 s each on 16 vCPUs (AMD EPYC, Intel Xeon).", "r²SCAN single point with a search for lower states in our DFT code (250 atoms): 163 s on 32 vCPUs (AMD EPYC).", "r²SCAN rough single points on the proposed forms in our DFT code, 8 runs (251 atoms): 173 to 313 s each on 16 vCPUs (AMD EPYC, AMD EPYC 9755, Intel Xeon, Intel Xeon 6975P-C).", "relaxations with a learned potential, and not DFT, 6 runs (251 atoms): 8 to 20 s each on one shared H100.", "r²SCAN relaxation in our DFT code, 15 runs (250 to 251 atoms): 14 to 43 s each on one H100.", "r²SCAN single point with a search for lower states in our DFT code, 5 runs (251 atoms): 17 to 19 s each on one H100.", "HSE06 relaxation in our DFT code (250 atoms): 29 s on one H200.", "HSE06 single point with a search for lower states in our DFT code (250 atoms): 55 s on one H200.", "HSE06 relaxation in our DFT code, 8 runs (251 to 501 atoms): 25 to 149 s each on one H100.", "HSE06 single point with a search for lower states in our DFT code, 5 runs (251 atoms): 58 to 672 s each on one H100.", "HISS single point with a search for lower states in our DFT code, 3 runs (251 atoms): 72 to 78 s each on one H100.", "HISS single point with a search for lower states in our DFT code (250 atoms): 83 s on one H200.", "TASK single point with a search for lower states in our DFT code, 3 runs (251 atoms): 18 to 21 s each on one H100.", "TASK single point with a search for lower states in our DFT code (250 atoms): 154 s on 32 vCPUs (AMD EPYC).", "HSE06 relaxation in our DFT code (500 atoms): 877 s on 60 vCPUs (Intel Xeon)."]}